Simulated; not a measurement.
{"material": "Pbcn Mo₂C(111) on I4/mcm Ta₂Si(101)", "family": "joints between two conductors", "design": {"substrate": "Ta2Si", "film": "Mo2C", "fit": 1}, "method": "One abrupt interface between two stoichiometric slabs in vacuum, at 0 K, with the film strained to the substrate. Indices are on the axes of each space group's standard setting. Each crystal was relaxed beforehand in r²SCAN+rVV10 in VASP. The learned potential PET-MAD ranked its faces and endings, and with D3 chose the arrangement, and but for magnetic metals and some other magnets set the film's thinning and inner displacements and each slab's far face, which DFT holds as they are. r²SCAN+rVV10 in our DFT code (PAW, 480 eV, dipole correction) relaxed up to 6 Å on each side of the interface, and the same atoms of each slab alone, for up to three pairs of endings. The values are those of the pair with the highest work of separation less the cost of its two cuts, which is the potential's less what the bare slabs gain in DFT.", "check_against_measurements": {"summary": "The works were compared with published values for 30 pairs. The 6 pairs of solid elements, whose values rest on estimated surface energies, were 0.27 J/m² off (root mean square), but the 24 of a metal on a carbide, nitride or boride, mostly measured as liquid drops and then raised by 28% (the median by which the solid metals' calculated surface energies exceed their liquids' measured surface tensions), were 1.3 J/m² too high on average, and their differences hardly beat predicting none (1.15 against 1.26 J/m²). The work functions of 41 faces, nearly all of elements, were 0.31 eV off, and 0.11 eV too low on average. Works between other compounds, and the distance, are unchecked. About a fifth of the library was added after this comparison: most of its magnets, ordered alloys and semimetals, every crystal of over 24 atoms, and those with Pr, Nd or a noble gas.", "properties": {"work of separation": {"bar": "missed, with an error in a change of 1.18 J/m², against a bar of 0.45 and 1.44 for predicting no change", "least_change_taken_as_resolved": "1.45 J/m²"}, "contact potential": {"bar": "missed, with an error in a change of 0.41 eV, against a bar of 0.30 and 0.82 for predicting no change", "least_change_taken_as_resolved": "0.45 eV"}}}, "warnings": ["Nothing tests how far the two crystals would react in time, or whether this interface could be grown. Other faces, endings or oxygen contents can give very different values."], "substrate": {"formula": "Ta2Si", "space_group": "I4/mcm", "lattice_lengths_A": [6.152, 6.152, 5.042], "face": "(101)", "cells_in_the_ending": 1, "outer_planes_before_relaxing": "Ta, Si at 0.3 Å, Ta at 0.7 Å, Ta at 1.9 Å", "on_the_relaxed_bare_face": "each element's outermost atom lies at a depth of 0.0 Å for Si and 0.1 Å for Ta", "bare_work_function_eV": 4.06}, "film": {"formula": "Mo2C", "space_group": "Pbcn", "lattice_lengths_A": [4.721, 6.046, 5.207], "face": "(111)", "cells_in_the_ending": 1, "outer_planes_before_relaxing": "Mo₂, Mo₂ at 0.9 Å, MoC₂ at 1.3 Å, MoC₂ at 2.0 Å", "on_the_relaxed_bare_face": "each element's outermost atom lies at a depth of 0.0 Å for Mo and 0.8 Å for C", "note": "The lattice lengths are the unstrained crystal's, and the bare levels the strained film's.", "bare_work_function_eV": 4.12}, "fit": "2 cells of Mo₂C(111) on 4 of Ta₂Si(101), with [01-1] along [10-1], in 97.9 Å² and 168 atoms; the film is strained by +4.8% and −4.8% in the plane and +0.5% along its normal", "values": {"work_of_separation_J_per_m2": 4.96, "shortest_distance_across_A": 2.25, "contact_potential_eV": 0.06}, "standard_errors": {}, "definitions": {"work_of_separation_J_per_m2": "The energy to part the interface into two relaxed slabs, with the film still strained.", "shortest_distance_across_A": "The shortest distance between an atom of the substrate and one of the film.", "contact_potential_eV": "The film's work function less the substrate's, on the bare faces that join."}, "search": ["the learned potential PET-MAD, with D3's dispersion, relaxed 96 placings of 3 pairs of endings, and has a work of separation of 5.12 J/m² for this one", "Ta₂Si ends, before relaxing and in one cell of its face, in Ta, Si at 0.3 Å, Ta at 0.7 Å, Ta at 1.9 Å", "Mo₂C ends, before relaxing and in one cell of its face, in Mo₂, Mo₂ at 0.9 Å, MoC₂ at 1.3 Å, MoC₂ at 2.0 Å"], "other_endings": ["in the same DFT with Mo₂C ending in Mo₂, MoC₂ at 0.6 Å, MoC₂ at 1.2 Å, Mo₂ at 1.6 Å, which ranks 0.35 J/m² behind: contact potential +0.15 eV and work of separation 4.62 J/m², with a bare work function of 4.21 eV for Mo₂C and C–Ta nearest across (its joined cell's furthest atom, of Mo, moved 0.50 Å)", "in the same DFT with Mo₂C ending in Mo, Mo₂ at 0.6 Å, MoC₂ at 1.1 Å, MoC₂ at 1.7 Å (the cut goes through a plane of Mo₂, and leaves it partly filled, with Mo), which ranks 0.43 J/m² behind: contact potential −0.05 eV and work of separation 4.53 J/m², with a bare work function of 4.01 eV for Mo₂C and C–Ta nearest across (its joined cell's furthest atom, of C, moved 0.55 Å)"], "bonding": "shortest distance across 2.25 Å (C–Ta, the film's atom first); contacts within 1.17 times their covalent radii and 0.7 Å of both atoms' shortest: C–Ta 4.1 per nm² at 2.25–2.50 Å, Mo–Si 9.2 per nm² at 2.41–2.88 Å, Mo–Ta 21.5 per nm² at 2.51–3.25 Å", "structure": {"cell_A": [[6.292, 4.867, 0.0], [-7.528, 9.733, 0.0], [0.0, 0.0, 35.84]], "symbols": "Ta Si Ta Ta Si Ta Ta Si Ta Ta Si Ta Ta Si Ta Ta Si Ta Ta Si Ta Ta Si Ta Ta Si Ta Ta Si Ta Ta Si Ta Ta Si Ta Ta Si Ta Ta Si Ta Ta Si Ta Ta Si Ta Ta Si Ta Ta Si Ta Ta Si Ta Ta Si Ta Ta Si Ta Ta Si Ta Ta Si Ta Ta Si Ta Mo Mo C C Mo Mo C C Mo Mo Mo Mo Mo Mo C C Mo Mo C C Mo Mo Mo Mo Mo Mo C C Mo Mo C C Mo Mo Mo Mo Mo Mo C C Mo Mo C C Mo Mo Mo Mo Mo Mo C C Mo Mo C C Mo Mo Mo Mo Mo Mo C C Mo Mo C C Mo Mo Mo Mo Mo Mo C C Mo Mo C C Mo Mo Mo Mo Mo Mo C C Mo Mo C C Mo Mo Mo Mo", "substrate_atoms": 72, "positions_from_the_learned_potential_A": [[0.48, 9.44, 6.78], [-3.24, 5.3, 6.7], [-1.87, 7.54, 7.34], [0.57, 6.97, 8.48], [1.93, 9.23, 8.86], [-1.88, 5.05, 9.17], [-1.87, 7.54, 10.42], [0.65, 8.26, 10.77], [0.7, 5.65, 11.14], [-1.89, 5.04, 12.35], [-0.6, 7.31, 12.7], [1.92, 8.01, 13.07], [0.68, 5.65, 14.26], [-1.86, 6.42, 14.64], [-0.42, 8.6, 14.98], [2.0, 8.05, 16.74], [-3.03, 5.41, 16.54], [-0.48, 6.2, 16.76], [-4.55, 9.44, 6.78], [-1.98, 10.17, 6.7], [-0.61, 12.4, 7.34], [-4.45, 6.97, 8.48], [-3.1, 9.23, 8.86], [-0.61, 9.91, 9.17], [-0.61, 12.41, 10.42], [-4.38, 8.26, 10.77], [-4.32, 5.65, 11.14], [-0.63, 9.91, 12.33], [-5.62, 7.31, 12.72], [-3.12, 8.01, 13.05], [-4.35, 5.63, 14.27], [-0.6, 11.21, 14.56], [-5.51, 8.55, 15.07], [-3.13, 7.92, 16.77], [-1.88, 10.15, 16.41], [0.61, 10.99, 16.76], [4.24, 4.57, 6.78], [0.52, 0.44, 6.7], [1.89, 2.67, 7.34], [-3.19, 11.83, 8.48], [-1.83, 14.1, 8.86], [-5.64, 9.91, 9.17], [1.89, 2.68, 10.42], [-3.12, 13.13, 10.77], [-3.06, 10.52, 11.14], [-5.68, 9.9, 12.37], [-4.37, 12.17, 12.71], [-1.85, 12.89, 13.05], [-3.12, 10.48, 14.24], [-5.59, 11.14, 14.68], [3.23, 3.73, 15.0], [-1.9, 12.86, 16.18], [-6.86, 10.04, 16.84], [-4.35, 10.68, 17.04], [-0.79, 4.57, 6.78], [1.79, 5.3, 6.7], [3.16, 7.54, 7.34], [-0.69, 2.1, 8.48], [0.67, 4.37, 8.86], [3.15, 5.05, 9.17], [3.16, 7.54, 10.42], [-0.62, 3.39, 10.77], [-0.56, 0.78, 11.14], [3.13, 5.04, 12.38], [-1.86, 2.42, 12.73], [0.65, 3.12, 13.06], [5.7, 5.61, 14.37], [3.17, 6.38, 14.72], [-1.83, 3.78, 14.98], [0.6, 3.17, 16.01], [1.95, 5.34, 16.58], [4.46, 6.03, 17.01], [0.49, 1.78, 29.14], [-5.56, 8.92, 28.97], [-0.28, 3.61, 28.94], [-1.34, 14.39, 29.13], [-2.71, 7.75, 28.58], [-1.9, 12.57, 28.32], [-3.71, 9.59, 28.41], [3.57, 3.41, 28.3], [1.55, 4.13, 27.97], [-4.66, 11.3, 27.76], [-1.95, 10.02, 27.25], [0.3, 0.33, 26.97], [-4.48, 8.8, 26.44], [3.89, 3.89, 26.15], [-5.42, 10.58, 25.95], [1.81, 4.45, 25.95], [-0.27, 5.05, 25.78], [1.17, 2.6, 25.33], [-1.8, 14.14, 25.21], [-1.52, 10.48, 25.21], [-3.58, 11.1, 24.98], [-2.14, 8.6, 24.68], [-6.28, 9.74, 24.19], [2.14, 4.93, 23.94], [-2.59, 13.37, 23.44], [-0.56, 3.6, 23.18], [-2.96, 7.84, 22.9], [-3.22, 11.47, 22.92], [2.23, 2.34, 22.75], [-3.86, 9.64, 22.3], [1.32, 4.15, 22.22], [-5.91, 10.22, 22.16], [-1.11, 8.38, 21.95], [0.31, 5.89, 21.7], [3.14, 4.55, 21.09], [-2.91, 12.03, 20.91], [0.33, 3.38, 20.59], [-5.42, 10.69, 20.12], [-0.53, 5.11, 19.87], [-0.08, 1.4, 20.07], [-2.87, 9.36, 19.61], [5.63, 4.53, 19.17], [-3.74, 11.27, 19.08], [3.51, 5.17, 19.0], [1.31, 5.6, 18.97], [3.17, 3.39, 18.16], [-1.8, 11.5, 18.41], [0.51, 2.2, 18.33], [-0.13, 9.08, 29.14], [1.35, 6.48, 28.97], [-0.9, 10.91, 28.94], [-0.72, 7.09, 29.13], [4.2, 5.32, 28.58], [-1.28, 5.27, 28.32], [3.2, 7.16, 28.41], [-3.34, 5.84, 28.3], [0.94, 11.43, 27.97], [2.25, 8.87, 27.76], [-1.33, 2.72, 27.25], [-0.32, 7.63, 26.97], [2.44, 6.37, 26.44], [-3.02, 6.32, 26.15], [1.49, 8.15, 25.95], [-5.1, 6.88, 25.95], [-0.89, 12.35, 25.78], [0.55, 9.9, 25.33], [-1.18, 6.84, 25.21], [-0.9, 3.18, 25.21], [3.33, 8.67, 24.98], [4.77, 6.17, 24.68], [0.63, 7.3, 24.19], [-4.77, 7.37, 23.94], [-1.98, 6.08, 23.41], [-1.14, 10.89, 23.15], [3.94, 5.36, 22.89], [-2.63, 4.18, 22.93], [1.6, 9.64, 22.77], [3.03, 7.17, 22.38], [0.7, 11.41, 22.15], [0.96, 7.79, 22.18], [-0.49, 1.05, 22.03], [-0.23, 13.18, 21.66], [-3.81, 7.08, 21.13], [-2.34, 4.61, 20.88], [-0.05, 10.64, 20.32], [1.34, 8.07, 20.12], [-0.93, 12.54, 19.89], [-0.79, 8.74, 19.96], [4.12, 6.87, 19.87], [-1.51, 6.85, 19.33], [3.04, 8.46, 19.02], [-3.53, 7.54, 18.99], [-5.53, 8.21, 18.55], [-4.05, 5.54, 18.81], [-1.42, 4.05, 18.14], [-0.39, 8.86, 17.94]], "relaxed_positions_A": [[0.48, 9.44, 6.78], [-3.24, 5.3, 6.7], [-1.87, 7.54, 7.34], [0.57, 6.97, 8.48], [1.93, 9.23, 8.86], [-1.88, 5.05, 9.17], [-1.87, 7.54, 10.42], [0.65, 8.26, 10.77], [0.7, 5.65, 11.14], [-1.87, 5.04, 12.4], [-0.6, 7.3, 12.72], [1.91, 7.98, 13.07], [0.65, 5.66, 14.33], [-1.89, 6.41, 14.69], [-0.45, 8.59, 15.0], [1.98, 8.01, 16.78], [-3.05, 5.38, 16.59], [-0.5, 6.21, 16.85], [-4.55, 9.44, 6.78], [-1.98, 10.17, 6.7], [-0.61, 12.4, 7.34], [-4.45, 6.97, 8.48], [-3.1, 9.23, 8.86], [-0.61, 9.91, 9.17], [-0.61, 12.41, 10.42], [-4.38, 8.26, 10.77], [-4.32, 5.65, 11.14], [-0.61, 9.9, 12.36], [-5.62, 7.31, 12.73], [-3.12, 7.98, 13.06], [-4.37, 5.64, 14.32], [-0.61, 11.19, 14.59], [-5.54, 8.52, 15.08], [-3.11, 7.91, 16.81], [-1.88, 10.14, 16.44], [0.59, 11.01, 16.82], [4.24, 4.57, 6.78], [0.52, 0.44, 6.7], [1.89, 2.67, 7.34], [-3.19, 11.83, 8.48], [-1.83, 14.1, 8.86], [-5.64, 9.91, 9.17], [1.89, 2.68, 10.42], [-3.12, 13.13, 10.77], [-3.06, 10.52, 11.14], [-5.65, 9.91, 12.42], [-4.37, 12.17, 12.73], [-1.84, 12.87, 13.04], [-3.13, 10.5, 14.27], [-5.61, 11.13, 14.72], [3.2, 3.7, 15.04], [-1.91, 12.84, 16.21], [-6.87, 10.04, 16.86], [-4.35, 10.66, 17.07], [-0.79, 4.57, 6.78], [1.79, 5.3, 6.7], [3.16, 7.54, 7.34], [-0.69, 2.1, 8.48], [0.67, 4.37, 8.86], [3.15, 5.05, 9.17], [3.16, 7.54, 10.42], [-0.62, 3.39, 10.77], [-0.56, 0.78, 11.14], [3.16, 5.03, 12.42], [-1.86, 2.41, 12.75], [0.66, 3.1, 13.05], [5.68, 5.62, 14.41], [3.15, 6.36, 14.75], [-1.87, 3.76, 14.99], [0.57, 3.13, 16.06], [1.93, 5.31, 16.63], [4.43, 6.03, 17.04], [0.46, 1.74, 29.2], [-5.58, 8.87, 29.03], [-0.3, 3.57, 29.0], [-1.36, 14.35, 29.19], [-2.73, 7.71, 28.65], [-1.92, 12.53, 28.38], [-3.73, 9.55, 28.47], [3.55, 3.37, 28.36], [1.53, 4.08, 28.03], [-4.68, 11.26, 27.82], [-1.97, 9.98, 27.31], [0.28, 0.29, 27.03], [-4.5, 8.76, 26.51], [3.87, 3.84, 26.21], [-5.44, 10.54, 26.01], [1.79, 4.41, 26.02], [-0.29, 5.0, 25.85], [1.15, 2.56, 25.39], [-1.82, 14.1, 25.27], [-1.54, 10.44, 25.28], [-3.6, 11.06, 25.05], [-2.16, 8.56, 24.74], [-6.3, 9.7, 24.25], [2.12, 4.89, 24.0], [-2.61, 13.35, 23.48], [-0.59, 3.54, 23.23], [-2.99, 7.81, 22.96], [-3.24, 11.46, 22.98], [2.22, 2.33, 22.84], [-3.85, 9.63, 22.33], [1.3, 4.16, 22.29], [-5.91, 10.22, 22.22], [-1.16, 8.39, 21.99], [0.25, 5.89, 21.78], [3.09, 4.52, 21.11], [-2.91, 12.05, 20.97], [0.37, 3.39, 20.63], [-5.42, 10.67, 20.18], [-0.55, 5.09, 19.92], [-0.12, 1.4, 20.16], [-2.88, 9.36, 19.67], [5.63, 4.55, 19.19], [-3.75, 11.29, 19.15], [3.52, 5.17, 19.04], [1.29, 5.6, 19.02], [3.15, 3.4, 18.18], [-1.82, 11.48, 18.44], [0.51, 2.19, 18.39], [-0.15, 9.04, 29.2], [1.33, 6.44, 29.03], [-0.92, 10.87, 29.0], [-0.74, 7.05, 29.19], [4.18, 5.27, 28.65], [-1.3, 5.23, 28.38], [3.18, 7.12, 28.47], [-3.36, 5.8, 28.36], [0.92, 11.38, 28.03], [2.23, 8.83, 27.82], [-1.35, 2.68, 27.31], [-0.34, 7.59, 27.03], [2.41, 6.33, 26.51], [-3.04, 6.28, 26.21], [1.47, 8.11, 26.01], [-5.12, 6.84, 26.02], [-0.91, 12.3, 25.85], [0.53, 9.86, 25.39], [-1.2, 6.8, 25.27], [-0.92, 3.14, 25.28], [3.31, 8.63, 25.05], [4.75, 6.13, 24.74], [0.61, 7.26, 24.25], [-4.79, 7.33, 24.0], [-2.01, 6.05, 23.44], [-1.15, 10.87, 23.19], [3.91, 5.33, 22.92], [-2.66, 4.13, 22.99], [1.58, 9.62, 22.81], [3.0, 7.13, 22.41], [0.67, 11.39, 22.2], [0.93, 7.79, 22.22], [-0.5, 1.04, 22.14], [-0.23, 13.19, 21.69], [-3.84, 7.06, 21.17], [-2.37, 4.61, 20.94], [-0.05, 10.64, 20.36], [1.31, 8.08, 20.16], [-0.98, 12.53, 19.94], [-0.81, 8.74, 20.02], [4.1, 6.87, 19.96], [-1.52, 6.85, 19.35], [3.01, 8.39, 19.02], [-3.54, 7.53, 19.04], [-5.54, 8.24, 18.67], [-4.07, 5.52, 18.87], [-1.43, 4.04, 18.2], [-0.38, 8.87, 17.99]], "largest_force_eV_per_A": 0.069}, "run_times": ["structure search with the learned potential PET-MAD and D3 (168 atoms): 462 s on 16 vCPUs (AMD EPYC).", "r²SCAN+rVV10 relaxation of a slab in our DFT code, 7 runs (72 to 168 atoms): 55 to 890 s each on 16 vCPUs (AMD EPYC, Intel Xeon).", "r²SCAN+rVV10 single point of a slab in our DFT code, 3 runs (168 atoms): 208 to 313 s each on 60 vCPUs (AMD EPYC, Intel Xeon).", "r²SCAN+rVV10 single point of a slab in our DFT code, 4 runs (72 to 96 atoms): 39 to 214 s each on 16 vCPUs (AMD EPYC, Intel Xeon)."]}